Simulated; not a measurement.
{"formula": "CaLaAgSe3", "space_group": "Cmcm", "property": "refractive index and optical absorption", "method": {"name": "r²SCAN+rVV10 by independent particles, moved to HSE06's gap, without excitons, local fields, phonons or spin–orbit coupling", "program": "dft", "known_error": "In our tests on 54 crystals with direct gaps over 1.2 eV, it missed the refractive index measured below the gap by 3% on average, while Abbe numbers were about a quarter too high, and absorption near the edge was often only half the measured."}, "notes": ["r²SCAN+rVV10 misplaces the f levels of La, so the transitions from or to them are unreliable.", "The onsets share the error of HSE06's gap. In our tests on 80 compounds of Cu or Ag, HSE06 missed the measured gap by 0.35 eV on average, and was usually too narrow.", "Coordinates of k are in the reciprocal axes of the conventional cell.", "The remaining notes are on the crystal's structure and ground state.", "r²SCAN+rVV10 puts Cu's and Ag's filled d levels too high, so such a compound's gap is typically 0.6 to 1.1 eV too narrow, and can close."], "structure": {"cell": {"a": 4.165, "b": 13.494, "c": 11.115}, "sites": [["Ag", "4c", 0, 0.4792, 0.25], ["Ca", "4c", 0, 0.7593, 0.25], ["La", "4a", 0, 0, 0], ["Se", "4c", 0, 0.101, 0.25], ["Se", "8f", 0, 0.3515, 0.0736]], "relaxed_in": "r²SCAN+rVV10", "starting_structure": "a calculated one from the Alexandria database"}, "values": {"refractive_index_at_long_wavelengths": 2.62, "electronic_permittivity": 6.85, "refractive_index_at_589_nm": 2.86, "refractive_index_at_589_nm_by_polarisation": {"along a": 2.87, "along b": 2.89, "along c": 2.82}, "birefringence_at_long_wavelengths": 0.048, "birefringence_at_589_nm": 0.072, "abbe_number": null, "onset_of_direct_absorption_at_1_per_μm_eV": 2.59, "onset_above_band_gap_eV": 0.42, "onset_of_direct_absorption_at_10_per_μm_eV": 3.23, "direct_absorption_at_589_nm_per_μm": 0, "efficiency_of_an_ideal_solar_cell_0.5_μm_thick_by_direct_absorption_percent": 9.3}, "ground_state": {"method": "r²SCAN+rVV10", "program": "dft", "energy_above_hull_meV_per_atom": 83, "magnetic_order": "none"}, "notes_on_the_results": {"notes": ["Every transition is moved up by 0.41 eV, which makes the least direct gap 2.40 eV, as in HSE06. The band gap in HSE06 is 2.17 eV, and without phonons nothing is absorbed between the two.", "The transition across r²SCAN+rVV10's least direct gap, at a point near k = (0, 0.5, 0), is weak: its Kane energy 2|p|²/m is 0.13 eV, as a mean over polarisations (0.00 along a, 0.00 along b and 0.39 along c). The first transition at that point whose mean Kane energy is 1 eV or more lies 1.08 eV higher.", "Some polarisation reaches 1 per μm at 2.52 eV, and at 2.60 eV all of them do, a spread of 0.08 eV. By axis, it is first reached at 2.60 eV along a, 2.59 eV along b and 2.52 eV along c.", "Up to 9 eV, the mean ε₂, smoothed by 0.1 eV, has peaks of 10 at 3.8 eV and 9.0 at 5.2 eV.", "The mean index rises by 0.2663 from 656 to 486 nm, for an Abbe number of 7.0, which doesn't count, since the crystal absorbs at or near those wavelengths.", "Sunlight (AM1.5G) offers 11.1 mA/cm² above the band gap of 2.17 eV, of which a film 500 nm thick on a mirror, with no reflection at its front, absorbs 5.5 by direct transitions. With only the radiative loss of a perfect absorber with that gap, a film's efficiency would be 9.3%."]}, "run_times": {"this_property": ["HSE06 single point with band energies (12 atoms, 48 k-points, bands at 2 k-points): 44 s on 16 vCPUs (AMD EPYC).", "r²SCAN+rVV10 single point with independent-particle optics, 2 runs (12 atoms, 81 k-points): 38 s (1 k-point for the optics, 56 empty bands) and 12 min (91 empty bands, k·p interpolation between the k-points) on 4 vCPUs (AMD EPYC).", "Together these used 62 vCPU-minutes."]}}